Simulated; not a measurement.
{"formula": "InSiSe3", "space_group": "C2/m", "property": "lattice thermal conductivity", "of": {"temperature_K": 300}, "method": {"name": "harmonic phonons by finite displacements in r²SCAN+rVV10", "program": "Our DFT code for the forces and phonopy 4.13 for the interpolation, with our own scripts for the force constants and sums", "known_error": "In our tests of r²SCAN, 11 of 136 crystals with a measured structure had an imaginary mode, and in 7 crystals whose lowest mode was at 20i to 73i cm⁻¹, VASP's lay within 9 cm⁻¹ of it."}, "notes": ["Wavevectors q are in the reciprocal axes of the conventional cell."], "caution": "Some of these results are doubtful; see the notes after them.", "values": {"conductivity_W_per_m_K": null}, "structure": {"cell": {"a": 13.063, "b": 3.724, "c": 10.424, "beta": 91.78}, "sites": [["In", "4i", 0.0912, 0, 0.4362], ["Si", "4i", 0.403, 0, 0.2054], ["Se", "4i", 0.1432, 0, 0.9197], ["Se", "4i", 0.3118, 0, 0.3888], ["Se", "4i", 0.4239, 0, 0.7574]], "relaxed_in": "r²SCAN+rVV10", "starting_structure": "a calculated one from the Alexandria database"}, "ground_state": {"method": "r²SCAN+rVV10", "program": "our DFT code", "energy_above_hull_meV_per_atom": 112, "magnetic_order": "none"}, "notes_on_the_results": {"notes": ["No conductivity was calculated, since the Boltzmann equation needs every phonon to be real.", "There are imaginary modes at 2 of the 6 wavevectors that were calculated. The lowest calculated mode is 19i cm⁻¹ at the zone-boundary point q = (1, 0, 0). It has 69% of its kinetic energy on In and 31% on Se. In moves furthest. So the crystal would probably distort at 0 K, unless zero-point motion prevents it. Heat can make such a structure stable, which harmonic phonons can't show.", "The remaining notes are on the crystal's structure and ground state.", "The crystal lies 112 meV per atom above another structure of this formula, one built by analogy with a form of InSiTe₃, in space group P-31m.", "At its size, the gap in r²SCAN+rVV10 is typically 20 to 40% too narrow, by our tests, and can be under half the real one."]}, "run_times": {"this_property": ["Our DFT code, r²SCAN+rVV10 single point (10 atoms, 96 k-points): 18 s on 4 vCPUs (AMD EPYC).", "Our DFT code, r²SCAN+rVV10 single point, 82 runs: from 11 s (10 atoms, 96 k-points) to 34 s (20 atoms, 48 k-points) on 16 vCPUs (AMD EPYC), summing to 26 min.", "Our DFT code, r²SCAN DFPT permittivity and Born charges with their ground state (10 atoms, 96 k-points, further k-points of its own for the field's response): 38 s on 16 vCPUs (AMD EPYC).", "phonopy, phonon spectrum and thermal properties from given force constants (10 atoms): 3 s on 4 vCPUs (AMD EPYC).", "phonopy, phonon density of states from given force constants (10 atoms): 3 s on 4 vCPUs (AMD EPYC).", "Together these used 7.2 vCPU-hours."]}}